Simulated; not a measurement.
{"formula": "Er5Ni3Al3Ge4", "space_group": "Pmmn", "property": "orbital make-up of the electronic states", "method": {"name": "r²SCAN, with Löwdin's projections of the states", "program": "our DFT code", "known_error": "In our tests on 61 crystals, our DFT code and VASP agreed within 0.05 eV on a centre and 1 point on a share nine times in ten, but another choice of orbitals often changes a share by 10 to 60% of itself, and typically moves a centre by 0.1 eV, or by 0.3 for an early metal's d and 0.7 for a metal's p."}, "notes": ["Our DFT code projects the states on free atoms' orbitals, made orthogonal by Löwdin's method, and our own script averages over energy, so counts and shares are approximate.", "A shell's centre is the mean energy of the middle 80% of its filled states, over all its element's atoms, and its marks are the means around their 10% and 90% points. Its count includes its share of the bonds, so a formally empty shell has one too.", "Energies are from the Fermi level, and states are counted down to −12 eV, or −17 for Er 5d, Al 3p, Ge 4s and Ge 4p. A shell may have gaps between its marks, so its centre is a mean and needn't be a level. Weight in a distant band can pull a mark far out, and the centre too.", "Densities of states are of both spins, and are converged to about 5%, except beside narrow peaks and in dips. Those at the Fermi level are averaged over about 0.1 eV, so beside a steep edge they take in its tail.", "The rest of the states lies in shells that aren't named, such as most elements' outer s, or in no orbital, as between the atoms. Most metals' empty p shells aren't projected on, so their neighbours' counts and shares take in part of that weight.", "The d shell of Er is wide enough to take in part of the neighbours' states, so its weight in the filled states and at the Fermi level can be too high.", "The remaining notes are on the crystal's structure and ground state.", "Er is calculated as trivalent, with its 4f electrons held in the core, so their moment and levels are left out. Its PAW file is pslibrary's, regenerated with an added f projector that was set by agreement with VASP."], "structure": {"origin_choice": 2, "cell": {"a": 4.155, "b": 18.991, "c": 6.829}, "sites": [["Er", "2a", 0.25, 0.25, 0.1117], ["Er", "4e", 0.25, 0.0707, 0.9984], ["Er", "4e", 0.25, 0.1187, 0.4939], ["Ni", "2a", 0.25, 0.25, 0.7036], ["Ni", "4e", 0.25, 0.5259, 0.6698], ["Al", "2b", 0.25, 0.75, 0.5287], ["Al", "4e", 0.25, 0.6782, 0.1859], ["Ge", "4e", 0.25, 0.5384, 0.2996], ["Ge", "4e", 0.25, 0.6459, 0.7918]], "relaxed_in": "r²SCAN", "starting_structure": "a measured one from the Crystallography Open Database"}, "values": {"filled_shells": {"Er 5d": {"electrons_per_atom": 2.2, "centre_eV": -2.8, "lower_mark_eV": -7.6, "upper_mark_eV": -0.6}, "Ni 3d": {"electrons_per_atom": 8.9, "centre_eV": -2.17, "lower_mark_eV": -3.3, "upper_mark_eV": -1.1}, "Al 3p": {"electrons_per_atom": 2.2, "centre_eV": -3.56, "lower_mark_eV": -8.3, "upper_mark_eV": -1.1}, "Ge 4s": {"electrons_per_atom": 1.3, "centre_eV": -9.23, "lower_mark_eV": -10.4, "upper_mark_eV": -5.3}, "Ge 4p": {"electrons_per_atom": 3.1, "centre_eV": -3.16, "lower_mark_eV": -5.5, "upper_mark_eV": -1.1}}, "states_at_the_fermi_level_per_eV_per_atom": 0.21, "mean_states_per_eV_per_atom_in_ranges_from_the_fermi_level": {"−1.5 to 0 eV": 0.56, "−0.3 to 0 eV": 0.24, "0 to 0.3 eV": 0.38, "0 to 1.5 eV": 0.41}, "shares_at_the_fermi_level_percent": {"Er 5d": 47, "Ni 3d": 21, "Ge 4p": 12, "Al 3p": 11, "Ge 4s": 1, "the rest": 7}, "states_at_the_fermi_level_per_eV_per_atom_of_its_element": {"Er 5d": 0.29, "Ni 3d": 0.21, "Al 3p": 0.12, "Ge 4s": 0.007, "Ge 4p": 0.096}}, "ground_state": {"method": "r²SCAN", "program": "our DFT code", "energy_above_hull_meV_per_atom": 10, "magnetic_order_without_4f_moments": "none"}, "notes_on_the_results": {"notes": ["Within 1.5 eV of the Fermi level the density of states, per eV and atom and averaged over about 0.1 eV, is highest (1.18) at −1.45 eV. Within 1.5 eV of the Fermi level it is lowest (0.19) at −0.05 eV."]}, "run_times": {"this_property": ["Our DFT code, r²SCAN single point with density of states (30 atoms, 135 k-points, 640-point k-mesh for the density of states): 3.4 min on 16 vCPUs (AMD EPYC)."]}}